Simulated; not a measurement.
{"formula": "SrZn4Sn3", "space_group": "P4/mmm", "property": "orbital make-up of the electronic states", "method": {"name": "r²SCAN, with Löwdin's projections of the states", "program": "our DFT code", "known_error": "In our tests on 61 crystals, our DFT code and VASP agreed within 0.05 eV on a centre and 1 point on a share nine times in ten, but another choice of orbitals often changes a share by 10 to 60% of itself, and typically moves a centre by 0.1 eV, or by 0.3 for an early metal's d and 0.7 for a metal's p."}, "notes": ["Our DFT code projects the states on free atoms' orbitals, made orthogonal by Löwdin's method, and our own script averages over energy, so counts and shares are approximate.", "A shell's centre is the mean energy of the middle 80% of its filled states, over all its element's atoms, and its marks are the means around their 10% and 90% points. Its count includes its share of the bonds, so a formally empty shell has one too.", "In our tests against measurement (in arXiv:1505.05245 and arXiv:2007.11150), r²SCAN put the d states of Zn and Cd 1.6 to 3.2 eV too high.", "Energies are from the Fermi level, and states are counted down to −17 eV. A shell may have gaps between its marks, so its centre is a mean and needn't be a level. Weight in a distant band can pull a mark far out, and the centre too.", "Densities of states are of both spins, and are converged to about 5%, except beside narrow peaks and in dips. Those at the Fermi level are averaged over about 0.1 eV, so beside a steep edge they take in its tail.", "The rest of the states lies in shells that aren't named, such as most elements' outer s, or in no orbital, as between the atoms. Most metals' empty p shells aren't projected on, so their neighbours' counts and shares take in part of that weight.", "The empty d shell of Sr is projected on for the shares, and not for the counts.", "The d shell of Sr is wide enough to take in part of the neighbours' states, so its weight at the Fermi level can be too high.", "These states are calculated without spin–orbit coupling, which would split Sn 5p.", "The remaining notes are on the crystal's structure and ground state.", "r²SCAN puts grey tin, the reference for Sn, about 0.1 eV per atom too far below white tin, the metal (against the real difference in Mehl et al., arXiv:2010.07168). So a metal's formation energy can be about 0.1 eV too high for each Sn atom, as our fit to measured intermetallics also finds, with a wide scatter. That changes its energy above the hull only where elemental Sn is a competing phase."], "values": {"filled_shells": {"Zn 3d": {"electrons_per_atom": 10.0, "centre_eV": -7.74, "lower_mark_eV": -8.0, "upper_mark_eV": -7.4}, "Sn 5s": {"electrons_per_atom": 1.7, "centre_eV": -7.8, "lower_mark_eV": -9.8, "upper_mark_eV": -3.1}, "Sn 5p": {"electrons_per_atom": 3.8, "centre_eV": -2.95, "lower_mark_eV": -6.6, "upper_mark_eV": -0.8}}, "states_at_the_fermi_level_per_eV_per_atom": 0.31, "mean_states_per_eV_per_atom_in_ranges_from_the_fermi_level": {"−1.5 to 0 eV": 0.32, "−0.3 to 0 eV": 0.3, "0 to 0.3 eV": 0.24, "0 to 1.5 eV": 0.29}, "shares_at_the_fermi_level_percent": {"Sn 5p": 57, "Sr 4d": 9, "Sn 5s": 4, "Zn 3d": 2, "the rest": 28}, "states_at_the_fermi_level_per_eV_per_atom_of_its_element": {"Sr 4d": 0.22, "Zn 3d": 0.011, "Sn 5s": 0.034, "Sn 5p": 0.46}}, "structure": {"cell": {"a": 4.814, "c": 8.091}, "sites": [["Sr", "1a", 0, 0, 0], ["Zn", "4i", 0, 0.5, 0.3311], ["Sn", "1b", 0, 0, 0.5], ["Sn", "2h", 0.5, 0.5, 0.1747]], "relaxed_in": "r²SCAN", "starting_structure": "a guess, made by putting other elements into a known structure and scaling its cell"}, "ground_state": {"method": "r²SCAN", "program": "our DFT code", "energy_above_hull_meV_per_atom": 86, "magnetic_order": "none"}, "notes_on_the_results": {"notes": ["Within 1.5 eV of the Fermi level the density of states, per eV and atom and averaged over about 0.1 eV, is highest (0.48) at the upper end of that range. Within 1.5 eV of the Fermi level it is lowest (0.18) at +0.50 eV."]}, "run_times": {"this_property": ["Our DFT code, r²SCAN single point with density of states, 2 runs (8 atoms, 320 k-points, 1,568-point k-mesh for the density of states): 17 to 20 s each on 16 vCPUs (AMD EPYC).", "Of these, the runs added for the analysis of the shells (methods run: r²SCAN) used 5.3 vCPU-minutes.", "Of these, the runs added for the analysis of the Fermi level (methods run: r²SCAN) used 4.5 vCPU-minutes.", "A calculation may also rest on runs that weren't added for it."]}}